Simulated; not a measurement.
{"formula": "C9H3N3", "space_group": "C2/c", "property": "relaxed structure and formation energy", "method": {"name": "r²SCAN+rVV10", "program": "dft", "known_error": "On molecular and organic crystals with hydrogen in our tests, none with a Hubbard U, it put 14 formation energies 0.1 eV per atom below their measured enthalpies, and made volumes 5% too small, on average. Its competing phases and elements may have used any of our builds. Put on one zero, their energies agreed within 0.13 meV per atom in nine of ten, but about one magnetic run in fifty ended in another state."}, "notes": ["The hull is built from a list of measured and predicted phases of these elements, in the same method. Most of those were relaxed by a learned potential and then loosely by DFT, which in a few left the potential's cell as it was.", "The formation energy leaves out zero-point energy, which matters with so much hydrogen.", "The cohesive energy is relative to free atoms, and not to free molecules.", "An organic compound can lie far above the hull and still keep, since its bonds change only over high barriers.", "A label such as C1 counts that element's sites, in the structure's order.", "The formation energy is relative to graphite, H₂ molecules and N₂ molecules.", "Our list of phases has no other structure of this formula, so none was compared.", "In a crystal of molecules, the gap in r²SCAN+rVV10 was typically 35 to 45% narrower than by G₀W₀ in our tests."], "values": {"formation_energy_eV_per_atom": 0.584, "energy_above_hull_meV_per_atom": 699, "cohesive_energy_eV_per_atom": 5.47, "band_gap_eV": 3.27, "gap_is_direct": true, "least_direct_gap_eV": 3.27, "density_g_per_cm3": 1.33, "volume_Å3_per_atom": 12.74, "magnetic_order": "none", "dimensions_of_bonding": 0, "is_polar": false, "nearest_neighbours_Å": {"C–H": 1.08, "C–C": 1.21, "C–N": 1.34}, "neighbours": {"C1 and C5": "2 C (1 at 1.21 and 1 at 1.42 Å) (179 to 180° apart)", "C2 and C4": "2 N at 1.34 Å and 1 C at 1.42 Å", "C3 and C6": "1 H at 1.08 Å and 1 C at 1.21 Å", "H1 and H2": "1 C at 1.08 Å", "N1 and N2": "2 C at 1.34 Å (115° apart)"}, "lowest_mixture_of_other_formulas": [{"formula": "C3H6N6", "space_group": "P2_1/c", "share_of_atoms": 0.5, "formation_energy_eV_per_atom": -0.23}, {"formula": "C", "share_of_atoms": 0.5}], "energy_above_that_mixture_meV_per_atom": 699}, "measured": ["Measured at 153 K: a = 14.440 Å, b = 8.570 Å, c = 7.505 Å and β = 119.31° (Ohkita et al., Chemical Communications, 2002; COD 7114177). The relaxed volume is 5.6% smaller. In the measured cell, the relaxed fractional coordinates put every atom but H within 0.08 Å of its measured place, and every H within 0.20 Å. A measured place of H is often rough, above all where it was found with X-rays, which hardly see H and put it too near the atom that it is bonded to. One C atom's nearest C in the measured crystal lies at 1.18 Å, and in the relaxed one those two lie 1.21 Å apart. Either the calculation or the measurement may be at fault, since published coordinates are often much less sure than the cell.", "Measured: volume 13.50 Å³/atom (153 K, diffraction)."], "structure": {"cell": {"a": 14.027, "b": 8.476, "c": 7.296, "beta": 118.19}, "sites": [["C", "4e", 0, 0.0094, 0.25], ["C", "4e", 0, 0.177, 0.25], ["C", "4e", 0, 0.8673, 0.25], ["C", "8f", 0.0792, 0.4074, 0.3992], ["C", "8f", 0.1663, 0.4913, 0.5593], ["C", "8f", 0.2394, 0.4373, 0.1968], ["H", "4e", 0, 0.7401, 0.25], ["H", "8f", 0.1966, 0.1258, 0.6767], ["N", "4e", 0, 0.4924, 0.25], ["N", "8f", 0.0821, 0.2497, 0.4095]], "relaxed_in": "r²SCAN+rVV10", "before_relaxation": {"source": "a measured one from the Crystallography Open Database", "space_group": "C2/c", "cell": {"a": 14.44, "b": 8.57, "c": 7.505, "beta": 119.31}, "sites": [["C", "4e", 0, 0.0138, 0.25], ["C", "4e", 0, 0.1823, 0.25], ["C", "4e", 0, 0.8758, 0.25], ["C", "8f", 0.0774, 0.4095, 0.3975], ["C", "8f", 0.1643, 0.4938, 0.5603], ["C", "8f", 0.2348, 0.4373, 0.1932], ["H", "4e", 0, 0.7632, 0.25], ["H", "8f", 0.2076, 0.1199, 0.6972], ["N", "4e", 0, 0.494, 0.25], ["N", "8f", 0.0813, 0.2532, 0.4082]]}}, "notes_on_the_results": {"notes": ["DFT reaches this structure both by itself and after a learned potential has taken the relaxation's first steps. No distortion of lower symmetry was looked for, except any that an order of spins or orbitals brings, so the crystal may be unstable against one.", "Its volume ends 6% smaller than in the measured structure from which it began. The calculation leaves out thermal and zero-point expansion.", "The strongest bonds, judged by their lengths, form separate C₉H₃N₃ groups, and the shortest contact between those is H–N at 2.10 Å. Between atoms other than H it is C–N at 3.18 Å.", "No moments survive from a start with parallel spins.", "The band gap is direct, at the zone-boundary point k = (0.5, 0.5, 0). Here k is in the reciprocal axes of the conventional cell."]}, "run_times": {"relaxation_and_ground_state": ["The learned potential PET-MAD, first guess at the structure, which DFT may not use (30 atoms): 15 s on 4 vCPUs (Intel Xeon).", "r²SCAN+rVV10 single point, 2 runs (30 atoms, 24 k-points, spin-polarised): 11 to 16 s each on 16 vCPUs (Intel Xeon).", "r²SCAN+rVV10 relaxation, 5 runs (30 atoms): from 13 s (16 k-points, 7 steps) to 23 s (24 k-points, 12 steps) on 16 vCPUs (Intel Xeon), summing to 81 s.", "r²SCAN+rVV10 single point with band energies, 2 runs (30 atoms, 30 k-points): 11 s (bands at 43 k-points) and 18 s (bands at 77 k-points) on 16 vCPUs (Intel Xeon).", "Together these used 38 vCPU-minutes."]}}